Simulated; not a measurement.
{"formula": "TiTa2Sn", "space_group": "Cmcm", "property": "magnetic ground state among collinear orders", "method": {"name": "r²SCAN", "program": "dft", "known_error": "On metals with no moment on V to Ni or in an f shell in our tests, it told rightly whether a magnet has a net moment or is an antiferromagnet in 4 of 7, gave moments to 7 of 18 that have no magnetic order, and made weak magnets' moments several times too large. Its competing phases and elements may have used any of our builds. Put on one zero, their energies agreed within 0.13 meV per atom in nine of ten, but about one magnetic run in fifty ended in another state."}, "notes": ["The moments are spins alone, and a site's is that within a sphere whose radius is about 0.4 of its atom's shortest bond.", "A label such as Ta2 counts that element's sites, in the structure's order.", "The values with spin–orbit coupling rest on a further run, with no atom moved and the spins started along c. All the others leave it out."], "caution": "Some of these results are doubtful; see the notes after them.", "structure": {"cell": {"a": 4.468, "b": 19.516, "c": 3.526}, "sites": [["Ti", "4c", 0, 0.1837, 0.25], ["Ta", "4c", 0, 0.5557, 0.25], ["Ta", "4c", 0, 0.9386, 0.25], ["Sn", "4c", 0, 0.3284, 0.25]], "relaxed_in": "r²SCAN", "starting_structure": "a calculated one from the Alexandria database"}, "values": {"magnetic_order": "antiferromagnetic", "kind_of_order_is_decided_in_this_method": true, "net_moment_μB_per_formula_unit": 0.0, "site_moments_μB": {"Ti": [0.56, -0.56], "Ta2": [0.03, -0.03]}, "with_spin_orbit": {"sizes_of_spin_moments_μB": {"Ti": 0.57}}, "without_it_on_the_same_k_points": {"sizes_of_spin_moments_μB": {"Ti": 0.57}}, "list_of_orders": [{"order": "the ground state's order (spins opposed in all of the Ti–Ti pairs at 3.52 Å and half at 3.82 Å)", "energy_meV_per_magnetic_atom": -7.2}, {"order": "spins opposed in none of the Ti–Ti pairs at 3.52 Å and half at 3.82 Å", "energy_meV_per_magnetic_atom": -6.2}, {"order": "parallel spins (0.2 μB on Ti)", "energy_meV_per_magnetic_atom": -1.2}, {"order": "no moments", "energy_meV_per_magnetic_atom": 0}]}, "ground_state": {"method": "r²SCAN", "program": "dft", "energy_above_hull_meV_per_atom": 62}, "notes_on_the_results": {"notes": ["By their coarse meshes of k-points, the list's energies can be several meV off.", "Spins are opposed in all of the Ti–Ti pairs at 3.53 Å and in half at 3.85 Å. The spins form alternating (111) layers, 2.7 Å apart. DFT often gives a metal weak moments that the real one lacks, so this one's may not be real.", "This is the lowest state found from 12 collinear starts. The list's distances and energies, per Ti, are from rougher runs with fewer k-points, on the structure relaxed from parallel spins. With the two compared states relaxed and with the full k-points, this state lies 11.6 meV per Ti below the state without moments.", "In its magnetic order, a distortion strains the crystal by up to 0.3% and shifts atoms by up to 0.03 Å, which is averaged out in the structure that is given."]}}